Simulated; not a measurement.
{"formula": "Cs3HIBr", "space_group": "P2_1/m", "property": "spin–orbit splittings at the band edges", "method": {"name": "r²SCAN with spin–orbit coupling", "program": "dft", "known_error": "In our tests on 11 semiconductors with no atom heavier than tellurium, r²SCAN's split-off energies were typically 5% under the measured ones (in Carrier and Wei, arXiv:cond-mat/0403409), while its gaps are usually too narrow, and its spin splittings have had only one test against measurement (Sakano et al., arXiv:1205.3005)."}, "notes": ["The bands, and so the gap, were made self-consistent with spin–orbit coupling, with no atom moved.", "The crystal has an inversion, which with time reversal keeps every level twofold, so no band's spins are split.", "Coordinates of k are in the reciprocal axes of the conventional cell.", "The remaining notes are on the crystal's structure and ground state.", "The gap in r²SCAN+rVV10 is typically 20 to 30% too narrow, by our tests."], "structure": {"cell": {"a": 8.509, "b": 5.465, "c": 11.296, "beta": 102.89}, "sites": [["Cs", "2e", 0.0291, 0.25, 0.1573], ["Cs", "2e", 0.1912, 0.25, 0.5544], ["Cs", "2e", 0.5457, 0.25, 0.1994], ["H", "2e", 0.8786, 0.25, 0.3605], ["I", "2e", 0.6862, 0.25, 0.6696], ["Br", "2e", 0.2524, 0.25, 0.9136]], "relaxed_in": "r²SCAN+rVV10", "starting_structure": "a calculated one from the Alexandria database"}, "values": {"r²SCAN_gap_without_the_coupling_eV": 3.28, "r²SCAN_gap_with_the_coupling_eV": 3.28, "valence_top_at": "near k = (0.15, 0.5, −0.54)", "conduction_bottom_at": "Γ", "valence_spin_splitting_meV": 0, "valence_spin_splitting_coefficient_α_eV_Å": 0, "conduction_spin_splitting_meV": 0, "conduction_spin_splitting_coefficient_α_eV_Å": 0}, "ground_state": {"method": "r²SCAN+rVV10", "program": "dft", "energy_above_hull_meV_per_atom": 42, "magnetic_order": "none"}, "notes_on_the_results": {"notes": ["Without the coupling, neither edge is a threefold level that lies clear of the other bands, so no split-off energy is given."]}, "run_times": {"this_property": ["r²SCAN single point, 2 runs (12 atoms): 12 s (18 k-points) and 26 s (80 k-points) on 4 vCPUs (Intel Xeon).", "r²SCAN single point with band energies (12 atoms, 18 k-points, bands at 55 k-points): 10 s on 16 vCPUs (AMD EPYC).", "r²SCAN single point with band energies, 2 runs (12 atoms, 18 k-points): 16 s (bands at 8 k-points) and 24 s (bands at 28 k-points) on 4 vCPUs (Intel Xeon).", "r²SCAN+SOC single point with band energies (12 atoms, 18 k-points, with a search for the band edges over many further k-points): 20 s on 16 vCPUs (Intel Xeon).", "Together these used 13 vCPU-minutes."]}}